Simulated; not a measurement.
{"formula": "Pd3(AsO4)2", "space_group": "P-1", "property": "surface energy and band edges", "of": {"face": "(0 0 1)", "termination": "O, with PdO at 0.16 Å beneath it as cut"}, "method": {"name": "r²SCAN on a slab, with HSE06 for the band edges that are marked so", "program": "dft", "known_error": "In our tests on ten faces, ionisation energies were on average 0.4 eV off in HSE06 and 0.8 in r²SCAN, and up to 1.1 and 1.7 too low (MgO), and seven faces' affinities 0.3 and 0.4 eV off on average, and up to 0.9 and 1.2; the surface energy is untested."}, "notes": ["The band edges are the crystal's own, and leave out the face's states in the gap.", "The cut breaks 6.7 Pd–O (2.04 Å) bonds per nm², for the two new faces together.", "The slab is bare and stoichiometric. A learned potential (PET-OMat) chose its cut and starting positions, from which r²SCAN relaxed it, with its middle held. A reconstruction may have been missed."], "caution": "The crystal's structure or ground state is in some doubt; see the notes after the results.", "structure": {"cell": {"a": 5.269, "b": 6.293, "c": 6.382, "alpha": 75.84, "beta": 88.47, "gamma": 64.9}, "sites": [["Pd", "1a", 0, 0, 0], ["Pd", "2i", 0.253, 0.182, 0.3327], ["As", "2i", 0.3353, 0.3143, 0.7938], ["O", "2i", 0.1392, 0.5908, 0.6369], ["O", "2i", 0.1648, 0.2322, 0.0152], ["O", "2i", 0.3542, 0.7026, 0.1326], ["O", "2i", 0.3597, 0.0973, 0.6572]], "relaxed_in": "r²SCAN", "starting_structure": "a calculated one from the Open Quantum Materials Database", "slab": {"atoms": 39, "thickness_A": 18.5, "surface_cell": {"a": 5.27, "b": 6.26, "gamma": 114.5}}}, "values": {"surface_energy_J_per_m2": 0.67, "ionisation_energy_eV": 5.82, "electron_affinity_eV": 4.84, "ionisation_energy_hse06_eV": 6.68, "electron_affinity_hse06_eV": 4.12, "gap_at_face_eV": 0.66, "empty_surface_states_below_conduction_bottom_eV": 0.33, "tensile_surface_stress_averaged_over_directions_N_per_m": 0.0, "outer_atoms_move_out_from_slab_middle_A": {"O": 0.07}}, "ground_state": {"method": "r²SCAN", "program": "dft", "energy_above_hull_meV_per_atom": 72, "magnetic_order": "none"}, "notes_on_the_results": {"notes": ["The remaining notes are on the crystal's structure and ground state.", "In our tests on compounds of Rh, Ir, Pd, Pt or Au with oxygen or a halogen, so narrow a gap in r²SCAN was typically 45 to 65% narrower than HSE06's, which may itself be too wide."]}, "run_times": {"this_property": ["The learned potential PET-OMat, first guess at the structure, which DFT may not use (13 atoms): 12 s on 4 vCPUs (AMD EPYC).", "The learned potential PET-OMat, screening and relaxations of candidate slabs, 3 runs (at most 128 atoms): from 60 s (1 face) to 9.5 min (14 faces) on 16 vCPUs (Intel Xeon), summing to 14 min.", "r²SCAN relaxation in a fixed cell, 7 runs (cell with vacuum): from 16 s (26 atoms, 20 k-points, 5 steps) to 1.9 min (130 atoms, 9 k-points, 5 steps) on 16 vCPUs, summing to 8.0 min.", "r²SCAN single point, 11 runs: from 10 s (26 atoms, 30 k-points, cell with vacuum) to 2.4 min (65 atoms, 63 k-points, cell with vacuum) on 16 vCPUs, summing to 8.8 min.", "r²SCAN single point (26 atoms, 12 k-points, cell with vacuum): 51 s on 4 vCPUs (Intel Xeon).", "r²SCAN single point with band energies, 3 runs (cell with vacuum): from 38 s (39 atoms, 30 k-points, bands at 29 k-points) to 4.6 min (65 atoms, 63 k-points, bands at 20 k-points) on 16 vCPUs, summing to 7.7 min.", "r²SCAN single point with band energies, 2 runs (13 atoms, bands at 1 k-point): 22 s (100 k-points) and 26 s (120 k-points) on 4 vCPUs (Intel Xeon).", "HSE06 single point with band energies (13 atoms, 100 k-points, bands at 4 k-points): 59 s on 16 vCPUs (AMD EPYC).", "HSE06 single point, 3 runs (cell with vacuum): from 32 s (26 atoms, 12 k-points) to 15 min (78 atoms, 6 k-points) on 16 vCPUs, summing to 20 min.", "Together these used 16 vCPU-hours.", "These runs were for 3 cuts of its faces together."]}}